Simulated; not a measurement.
{"defect": "O in place of N", "passivant": "H", "place": "1.4 Å into the GaN from interface 1, the Ga face, (0001), of GaN under Si₃N₄", "stack": "Si₃N₄ on the polar faces of GaN", "series": ["H beside O on the N site of GaN in a stack of Si₃N₄ on the polar faces of GaN, by its depth at interface 1, the Ga face, (0001), of GaN under Si₃N₄"], "model": "The clean cell has 292 atoms and is 11.5 × 11.5 Å in the plane. It repeats 12 Å of GaN and 11 Å of amorphous Si₃N₄, with no vacuum. In the plane the GaN has r²SCAN's lattice constant (a = 3.184 Å). The film is one small network of about 3.0 g/cm³, which stands in for the glass. 10% of its atoms are H, which its band edges and permittivity leave out. Interface 1 has 13 Ga–N bonds to the film. Interface 2 has seven N–Si bonds to the film, with three threefold N atoms left unbonded to it. Both faces' bonding was chosen by counting electrons, to fill every bond and to offset the crystal's polarisation. In r²SCAN the highest filled level, which lies mostly on N in the film, is 0.4 eV over the channel's valence edge. The cell has one twofold N atom, five fourfold N atoms and one fivefold Si atom. The cell is one of 48 networks that were annealed by switching bonds under a model of springs, with 21 H atoms on chosen sorts of site. The learned potential PET-MAD relaxed the lowest, and r²SCAN chose among eight for a low energy, a clean gap, a small field in the channel and a usual density. The cell was aged until 47 anneals and pushes with PET-MAD proposed nothing that r²SCAN put 0.01 eV lower. r²SCAN then relaxed its atoms and its period. A real interface has many local structures, and this is only one.", "method": "Plane-wave PAW DFT in our DFT code, with waves that fade out about a cutoff of 510 eV and end at 561, the one k-point (¼, ¼, ¼) and 0.01 eV of Gaussian smearing. The meta-GGA r²SCAN and the screened hybrid HSE06 each relaxed all the atoms, at a fixed lattice. The learned potential PET-MAD, which knows no charge, relaxed 52 starts of the bare defect and 142 with the passivant, and proposed their forms. Rough neutral single points, and then the relaxed states' orbitals, suggested which charges could be stable with the Fermi level between about 0.0 and 4.8 eV on HSE06's scale below. No charge past ±4 was tried, nor past ±2 in a cell that differs from the clean one only by an O atom or an added H. r²SCAN relaxed the likeliest forms, and any that were built by rule, with the charge +1, 0 or −1 when bare and +2, +1 or 0 with the passivant. In each charge that the bare defect or the passivated one held, it also relaxed any new form among the lowest two that another learned potential found from those forms and 32 or more distortions. For the bare and the passivated defect that search had two rounds, whose starts and forms are counted together, repeats included. The second had more and other distortions, and handed up to twice as many forms to r²SCAN. Since the first binding energies suggested that the two cells had settled differently, each was then also started from the other's stable states, with the passivant taken out or put in as ions. At the last, the search also started from lower forms that another search, or a reaction's path, had reached with the same atoms. At the last, one or more charges were also relaxed from the next charge's atoms. HSE06 relaxed the lowest of them, and further starts. Each charge's lowest state was then solved again with a free spin and a search for lower electronic states. A charge counts only if it stays at the defect, and its periodic images are removed by this study's own solution of Komsa and Pasquarello's model for layered dielectrics. The single points are only of the charges that HSE06 holds. So small a cell can't show a shallow level. A layer's band edges are calculated apart, in the same functional on a k-mesh, and lined up by the potential at its inner atoms. They are the bulk material's, and lack a thin layer's confinement, though a monolayer's are those of the lone sheet. A crystal's have r²SCAN's shift from spin–orbit coupling, which nothing else has, and a glass's lie in the tails of its bands. No energy has vibrations or temperature.", "known_errors": "Against 10 measured activation energies of H₂'s reaction with dangling bonds and of the H's loss, with zero-point terms, HSE06 was 0.35 eV off on average (16% of their size). That missed our marks, but beat predicting no change between like cases. The others' mean misses were: HISS 0.36 eV (17%), r²SCAN 0.39 eV (18%). At the Si and Ge of a channel, its barriers counted from H₂ in the gas were on average 0.33 eV too low (21%), and its energies to free an H atom 0.48 eV too high (18%). Some of the measured barriers count from H₂ dissolved in the oxide, which could move that first error by 0.1 eV (6%) either way. Those are all in Si, SiGe, SiC or SiO₂, and no other material's, passivant's or step's energy was checked. r²SCAN's anharmonic X–H stretches were on average 2.6% from 12 measured ones, some of them on free surfaces. That failed our check, as it did no better between like cases than predicting no change. Against 10 measured levels of dangling bonds at Si and SiC under SiO₂, HSE06 was 0.58 eV off on average (28% of the gap). That failed our check, as it did no better between like cases than predicting no change. On Si its +1/0 levels were on average 0.31 eV too low (28%), and its 0/−1 levels 0.13 eV too high (12%). On SiC those of a C adatom over a second-layer C, which may not be the measured centre, were 2.01 eV too high (62%). On the hollow site, which was tried afterwards, its +1/0 level was 0.43 eV too low (13%), and its 0/−1 level 0.92 eV too high (28%). Against 46 measured levels of main-group defects in bulk crystals, placed in the middle of such stacks' channels, HSE06 gave a value for 43, and was 0.13 eV off on average (7% of the gap). That missed our marks, but beat predicting no change between like cases. Against 24 measured levels of transition metals placed likewise, HSE06 was 0.18 eV off on average (13% of the gap). That passed our check. Against 9 measured levels in insulators, which are less surely assigned, HSE06 gave a value for 7, and was 0.54 eV off on average (8% of the insulator's calculated gap), mostly too low. That missed our marks, but beat predicting no change between like cases. Against 36 measured valence offsets at insulators, HSE06 was 0.73 eV off on average (36% of their size), mostly too low. That missed our marks, but beat predicting no change between like cases. HSE06's isotropic hyperfine couplings were a median of 22% from 9 measured ones. That missed our marks, but beat predicting no change between like cases. This stack's HSE06 barrier for holes from amorphous Si₃N₄ into GaN, at its (0001) face, is 0.10 eV (23%) over the median of 4 laboratories' measurements, which span 1.6 eV. This stack's HSE06 barrier for holes from GaN into amorphous Si₃N₄, at its (000-1) face, is 0.51 eV (11% of the latter layer's calculated gap) under the median of 2 laboratories' measurements. At the nitride's K centre (a dangling bond on Si with three N behind it), HSE06 had the neutral's spin on that Si, as measured, at 6 of 6 sites, and the measured negative U at 2 of 6 sites (with no value at 1). The mean of its two levels was 1.22 eV too low (27% of the gap). This is no independent check. A 4×4 k-mesh moved r²SCAN's formation energies of seven defects by up to 0.03 eV (about 1%) in a stack on Si that is 12 Å wide, and a Si vacancy's by 0.18 eV (about 5%) in one of 11 Å. The search for forms had one round unless the method says two, and it can miss a lower one, above all in a glass. After one round, a harder search put some charge over 0.1 eV lower in r²SCAN in 18 of 70 random defects, by 0.55 eV on average (19% of those formation energies) and up to 1.3. After two, a third round did so in 8 of 50 others, by 0.47 eV on average (23% of those formation energies) and up to 1.0. A state with fewer than two unpaired electrons had our DFT code's light search for lower electronic states, and its standard one lowered none of 180 such states. In 139 defects, VASP's r²SCAN levels on the same structures differed by 0.02 eV on average (0.8% of the first layer's HSE06 gap). In 73 cases drawn at random, a wider search from another seed found a passivated form over 0.1 eV lower in r²SCAN for 21, by up to 3.44 eV (74% of its binding energy). In 69 cases, VASP's r²SCAN binding energy on the same structures differed by 0.03 eV on average (0.5%).", "notes": ["The lone interstitial: In HSE06's charge +1 it brings the new bonds N5–Ga50 and N65–H293.", "In HSE06 the valence band of amorphous Si₃N₄ reaches into the gap of GaN, to 0.54 eV, so a level or a Fermi level under that lies in that band.", "At a level outside the gap of GaN, one of the two charges would in time give its carrier to those bands. It stays at the defect here, since this thin cell's gap is wider or its own atoms hold it.", "With the passivant: In charge +2 it lies 0.1 Å into the amorphous Si₃N₄ from interface 1, the Ga face, (0001), of GaN under Si₃N₄.", "With the passivant: In charge +1 it lies 0.0 Å into the GaN from interface 1, the Ga face, (0001), of GaN under Si₃N₄.", "With the passivant: In HSE06's charge +1 the H is still a proton, and the unpaired electron is centred on the stack's own Ga150."], "conventions": "Edges, levels and orbitals count from each functional's own valence edge of GaN, where that layer comes nearest to the bare defect, though a lone interstitial inside that layer counts from the edge at its own place. A built-in field makes that edge vary with depth, which moves any energy that changes the charge. A binding energy is what it takes to remove the passivant, and a reaction energy is negative where passivation gives energy off. An energy at an edge or at mid-gap has the Fermi level there in GaN, and each defect in its lowest held charge. Atoms keep their numbers in the clean stack, added ones follow those, and z runs across the layers. Each near atom is at its periodic image nearest the defect, so a bond may cross the cell's edge. An IAO charge is an atom's charge in our DFT code's intrinsic atomic orbitals.", "band_edges_eV": {"HSE06": {"GaN": {"valence": 0.0, "conduction": 3.21}, "amorphous Si₃N₄": {"valence": 0.54, "conduction": 4.98}}, "HISS": {"GaN": {"valence": 0.0, "conduction": 4.06}, "amorphous Si₃N₄": {"valence": 0.44, "conduction": 5.71}}, "TASK": {"GaN": {"valence": 0.0, "conduction": 3.11}, "amorphous Si₃N₄": {"valence": 0.62, "conduction": 5.13}}, "r²SCAN": {"GaN": {"valence": 0.0, "conduction": 2.36}, "amorphous Si₃N₄": {"valence": 0.6, "conduction": 4.15}}, "G₀W₀ from HSE06, in the bulk crystal, on HSE06's scale, with no like correction to the defect's levels": {"known_error": "G₀W₀'s edges aren't shown to be better than the hybrids'. It has no vertex terms or vibrations, its gap of Si is 1.41 eV, or 26% over the 1.12 measured at room temperature, and a start from r²SCAN made seven crystals' gaps 6 to 15% narrower.", "GaN": {"valence": -0.8, "conduction": 3.11}}}, "binding_energy_eV": {"against a free H atom": {"with both in charge +1": {"HSE06": 1.1, "HISS": 1.06, "r²SCAN": 1.19}, "at the valence edge": {"HSE06": 4.43, "HISS": 4.87, "r²SCAN": 3.9}, "at mid-gap": {"HSE06": 2.83, "HISS": 2.84, "r²SCAN": 2.72}, "at the conduction edge": {"HSE06": 2.26, "HISS": 2.68, "r²SCAN": 2.12}}, "against interstitial H, as found at one place 4.9 Å into the GaN": {"at the conduction edge, where HSE06 gives that the charge +1": {"HSE06": 1.76, "r²SCAN": 1.34}}}, "reaction_energy_at_mid-gap_eV": {"exchanging atoms with H₂ molecules": {"HSE06": -0.56, "HISS": -0.58, "r²SCAN": -0.38}}, "effect on the gap of GaN": {"bare, it has the charge +1 across the gap, as a fixed charge or an ionised donor; with the passivant, it has a deep level in the gap": ["HSE06", "HISS", "TASK", "r²SCAN"]}, "lowest_held_charges_as_the_Fermi_level_rises_through_that_gap": {"bare": {"HSE06": ["+1"], "HISS": ["+1"], "TASK": ["+1"], "r²SCAN": ["+1"]}, "passivated": {"HSE06": ["+2", "0"], "HISS": ["+2", "0"], "TASK": ["+2", "0"], "r²SCAN": ["+2", "0"]}}, "charge_transition_levels_eV": {"bare": {"+1/−1": {"HSE06": 3.79, "HISS": 4.22, "TASK": 3.47}}, "passivated": {"+2/+1, which are never the lowest together in HSE06": {"HSE06": 3.33, "HISS": 3.81, "TASK": 3.14, "r²SCAN": 2.7}, "+2/0": {"HSE06": 2.69, "HISS": 3.12, "TASK": 2.19, "r²SCAN": 2.07}, "+1/0, which are never the lowest together in HSE06": {"HSE06": 2.05, "HISS": 2.43, "TASK": 1.25, "r²SCAN": 1.44}}}, "agreement_of_the_functionals": {"spread_of_the_binding_energy_at_mid-gap": "0.12 eV, or 4% of HSE06's binding energy", "all_give_the_reaction_with_the_elements_one_sign": true}, "bare_at_mid-gap_in_HSE06": [{"charge": "+1", "net_spin_moment_mu_B": 0, "atoms": [{"atom": "O293", "bonds_angstrom": {"Ga118": 1.988, "Ga147": 2.003, "Ga146": 2.02, "Ga149": 2.051}, "bond_angles_degrees": [106.1, 109.5, 109.6, 109.9, 110.5, 111.1], "iao_charge": -0.71}], "new_bonds_angstrom": {"Ga118–O293": 1.99, "Ga146–O293": 2.02, "Ga147–O293": 2.0, "Ga149–O293": 2.05}, "largest_move_of_a_host_atom_angstrom": {"within 5 Å": 0.09, "beyond": 0.03}, "included_correction_for_periodic_images_eV": 0.11}], "passivated_in_HSE06": [{"charge": "+2", "net_spin_moment_mu_B": 0, "atoms": [{"atom": "O293", "bonds_angstrom": {"Ga149": 1.991, "Ga147": 2.014, "Ga146": 2.021, "Ga118": 2.026}, "bond_angles_degrees": [106.4, 108.4, 109.2, 109.4, 111.6, 111.7], "iao_charge": -0.71}, {"atom": "H294", "bonds_angstrom": {"N253": 1.024}, "iao_charge": 0.32}], "new_bonds_angstrom": {"Ga118–O293": 2.03, "Ga146–O293": 2.02, "Ga147–O293": 2.01, "Ga149–O293": 1.99, "N253–H294": 1.02}, "largest_move_of_a_host_atom_angstrom": {"within 5 Å": 0.13, "beyond": 0.07}, "included_correction_for_periodic_images_eV": 0.44, "near_atoms_angstrom": {"N135": [1.03, 0.58, -0.68], "Ga149": [0.66, -1.25, -0.35], "Ga150": [-0.39, 1.86, -0.15], "H294": [0.71, -0.39, 1.97], "N253": [0.5, -1.33, 1.62], "O293": [-1.15, -1.79, -0.97], "Ga147": [-2.57, -0.53, -0.3], "Ga142": [2.93, 0.95, -0.02], "H156": [-0.18, 1.85, 2.48], "N238": [-2.53, -0.92, 1.55], "N155": [-0.93, 2.31, 1.91], "N129": [0.12, 3.55, -0.9], "Ga118": [-1.18, -1.82, -3.0], "Ga146": [-1.66, -3.63, -0.31], "N240": [3.52, 0.62, 1.93], "N242": [1.17, 1.44, 3.63], "N121": [3.25, 2.73, -0.77], "H159": [1.73, 3.81, 1.36], "Ga136": [1.89, 4.01, -0.18], "Si229": [2.88, 1.42, 3.24]}}, {"charge": "+1", "net_spin_moment_mu_B": 1, "atoms": [{"atom": "O293", "bonds_angstrom": {"Ga149": 1.995, "Ga118": 2.014, "Ga146": 2.015, "Ga147": 2.032}, "bond_angles_degrees": [107.0, 108.3, 109.3, 109.8, 110.9, 111.5], "iao_charge": -0.71}, {"atom": "H294", "bonds_angstrom": {"N253": 1.027}, "iao_charge": 0.32}, {"atom": "Ga150", "bonds_angstrom": {"N129": 1.977, "N134": 2.016, "N135": 2.044}, "bond_angles_degrees": [104.9, 106.1, 107.3], "iao_charge": 0.59, "iao_charge_in_the_clean_stack": 0.89}], "new_bonds_angstrom": {"Ga118–O293": 2.01, "Ga146–O293": 2.01, "Ga147–O293": 2.03, "Ga149–O293": 2.0, "N253–H294": 1.03}, "largest_move_of_a_host_atom_angstrom": {"within 5 Å": 0.26, "beyond": 0.18}, "hirshfeld_spins": {"Ga150": 0.35, "N135": 0.11, "N155": 0.08}, "hyperfine_couplings_MHz": [{"atom": "Ga150", "isotope": "Ga-69", "isotropic": 3028.3, "principal_values": [2962.8, 2972.7, 3149.6]}, {"atom": "N135", "isotope": "N-14", "isotropic": 105.8, "principal_values": [101.1, 101.7, 114.7]}, {"atom": "Ga142", "isotope": "Ga-69", "isotropic": 66.4, "principal_values": [63.9, 64.2, 71.2]}, {"atom": "N155", "isotope": "N-14", "isotropic": 55.8, "principal_values": [52.7, 52.9, 61.7]}], "localised_orbitals": [{"eV": 2.62, "spin": "up", "filling": 1.0, "share_on_the_near_atoms": 0.6, "largest_shares": {"Ga150": 0.31, "N135": 0.12, "N155": 0.08, "H294": 0.06}}], "included_correction_for_periodic_images_eV": 0.12}, {"charge": "0", "net_spin_moment_mu_B": 0, "atoms": [{"atom": "O293", "bonds_angstrom": {"Ga118": 1.979, "Ga146": 2.006, "Ga147": 2.025, "Ga149": 2.045}, "bond_angles_degrees": [107.4, 108.5, 109.3, 109.5, 110.9, 111.2], "iao_charge": -0.71}, {"atom": "H294", "bonds_angstrom": {"Ga150": 1.691}, "iao_charge": -0.21}], "new_bonds_angstrom": {"Ga118–O293": 1.98, "Ga146–O293": 2.01, "Ga147–O293": 2.02, "Ga149–O293": 2.05, "Ga150–H294": 1.69}, "largest_move_of_a_host_atom_angstrom": {"within 5 Å": 0.29, "beyond": 0.08}, "included_correction_for_periodic_images_eV": 0.0}], "hydrogen's_vibrations_in_r²SCAN": {"charge": "+2", "stretches_with_only_that_bond's_atoms_moving_per_cm": [{"bond": "N253–H294", "length_angstrom": 1.027, "with_H": {"harmonic": 3343, "anharmonic_fundamental": 3178}, "with_D": {"harmonic": 2443, "anharmonic_fundamental": 2354}}], "harmonic_modes_of_its_H_with_all_other_atoms_held_per_cm": [984, 1092, 3237], "their_zero_point_energy_eV": {"H": 0.329, "D": 0.233}}, "higher_forms_with_the_passivant": {"charge +2": {"r²SCAN": [{"eV_higher": 0.07, "net_spin_moment_mu_B": 0, "new_bonds_angstrom": {"Ga118–O293": 2.02, "Ga146–O293": 1.96, "Ga147–O293": 2.02, "Ga149–O293": 2.05, "N243–H294": 1.03}}, {"eV_higher": 0.7, "net_spin_moment_mu_B": 0, "new_bonds_angstrom": {"Ga118–O293": 2.02, "Ga146–O293": 2.02, "Ga147–O293": 1.94, "Ga149–O293": 2.07, "N238–H294": 1.02}}, {"eV_higher": 1.64, "net_spin_moment_mu_B": 0, "new_bonds_angstrom": {"Ga118–O293": 1.94, "N130–H294": 1.02, "Ga146–N290": 2.01, "Ga147–O293": 1.92, "Ga149–O293": 1.95}, "broken_bonds_angstrom": {"N130–Ga146": 3.26}}, {"eV_higher": 1.82, "net_spin_moment_mu_B": 0, "new_bonds_angstrom": {"N103–H294": 1.01, "Ga107–H294": 1.91, "Ga118–O293": 1.99, "Ga146–O293": 2.02, "Ga147–O293": 2.01, "Ga149–O293": 2.05}, "broken_bonds_angstrom": {"N103–Ga107": 2.8}}, {"eV_higher": 1.99, "net_spin_moment_mu_B": 0, "new_bonds_angstrom": {"Ga115–H294": 1.88, "Ga118–O293": 1.99, "N130–H294": 1.01, "Ga146–O293": 2.02, "Ga147–O293": 2.02, "Ga149–O293": 2.07}, "broken_bonds_angstrom": {"Ga115–N130": 2.62}}, {"eV_higher": 2.1, "net_spin_moment_mu_B": 0, "new_bonds_angstrom": {"Ga118–O293": 2.01, "N123–H294": 1.03, "Ga146–O293": 2.04, "Ga147–O293": 2.02, "Ga149–O293": 2.05}}, {"eV_higher": 2.15, "net_spin_moment_mu_B": 0, "new_bonds_angstrom": {"N104–H294": 1.02, "Ga108–H294": 1.85, "Ga118–O293": 1.98, "Ga146–O293": 2.03, "Ga147–O293": 2.02, "Ga149–O293": 2.06}, "broken_bonds_angstrom": {"N104–Ga108": 2.62}}]}, "charge +1": {"HSE06": [{"eV_higher": 1.23, "net_spin_moment_mu_B": 1, "new_bonds_angstrom": {"Ga118–O293": 1.9, "N130–H294": 1.02, "Ga146–N290": 2.01, "Ga147–O293": 1.9, "Ga149–O293": 1.91}, "broken_bonds_angstrom": {"N130–Ga146": 3.16}}, {"eV_higher": 1.45, "net_spin_moment_mu_B": 1, "new_bonds_angstrom": {"Ga118–O293": 1.89, "N130–H294": 1.02, "Ga146–Ga147": 2.78, "Ga146–N290": 2.17, "Ga147–O293": 1.92, "Ga149–O293": 1.89}, "broken_bonds_angstrom": {"N130–Ga146": 3.14}}], "r²SCAN": [{"eV_higher": 1.29, "net_spin_moment_mu_B": 1, "new_bonds_angstrom": {"Ga118–O293": 1.91, "N130–H294": 1.02, "Ga146–N290": 2.03, "Ga147–O293": 1.9, "Ga149–O293": 1.92}, "broken_bonds_angstrom": {"N130–Ga146": 3.15}}, {"eV_higher": 1.47, "net_spin_moment_mu_B": 1, "new_bonds_angstrom": {"Ga118–O293": 1.89, "N130–H294": 1.02, "Ga146–Ga147": 2.77, "Ga146–N290": 2.19, "Ga147–O293": 1.92, "Ga149–O293": 1.89}, "broken_bonds_angstrom": {"N130–Ga146": 3.13}}, {"eV_higher": 1.71, "net_spin_moment_mu_B": 1, "new_bonds_angstrom": {"Ga118–O293": 2.01, "Ga120–H294": 1.91, "Ga146–O293": 1.99, "Ga147–O293": 2.01, "Ga149–O293": 2.08}}]}, "charge 0": {"HSE06": [{"eV_higher": 1.49, "net_spin_moment_mu_B": 0, "new_bonds_angstrom": {"Ga118–O293": 2.0, "Ga146–O293": 2.0, "Ga147–O293": 2.05, "Ga149–O293": 2.0, "N253–H294": 1.04}, "broken_bonds_angstrom": {"Ga150–N155": 2.57}}], "r²SCAN": [{"eV_higher": 1.05, "net_spin_moment_mu_B": 0, "new_bonds_angstrom": {"Ga118–O293": 2.03, "Ga118–H294": 1.9, "Ga120–H294": 1.76, "Ga146–O293": 1.93, "Ga147–O293": 2.0, "Ga149–O293": 2.08}}, {"eV_higher": 1.19, "net_spin_moment_mu_B": 0, "new_bonds_angstrom": {"Ga118–O293": 2.09, "Ga118–H294": 1.71, "Ga146–O293": 2.03, "Ga147–O293": 1.99, "Ga149–O293": 1.92}}, {"eV_higher": 1.49, "net_spin_moment_mu_B": 0, "new_bonds_angstrom": {"Ga118–O293": 2.0, "Ga146–O293": 2.0, "Ga147–O293": 2.05, "Ga149–O293": 2.0, "N253–H294": 1.04}, "broken_bonds_angstrom": {"Ga150–N155": 2.53}}, {"eV_higher": 1.93, "net_spin_moment_mu_B": 0, "new_bonds_angstrom": {"Ga118–O293": 1.9, "N130–H294": 1.02, "Ga140–Ga146": 2.33, "Ga146–N290": 2.02, "Ga147–O293": 1.9, "Ga149–O293": 1.91, "N157–Si191": 2.15}, "broken_bonds_angstrom": {"N130–Ga146": 3.27, "Ga140–N157": 3.21}}, {"eV_higher": 2.59, "net_spin_moment_mu_B": 0, "new_bonds_angstrom": {"Ga118–O293": 1.86, "N130–H294": 1.03, "Ga146–Ga147": 2.57, "Ga146–H294": 1.95, "Ga147–O293": 1.93, "Ga149–O293": 1.85}, "broken_bonds_angstrom": {"N130–Ga146": 2.92}}]}}, "run_times": ["r²SCAN relaxation in our DFT code, 19 runs (292 to 293 atoms): 60 to 903 s each on 16 vCPUs (AMD EPYC, Intel Xeon).", "search of the defect's forms with the learned potential PET-MAD, 6 runs (292 to 293 atoms): 259 to 971 s each on 16 vCPUs (AMD EPYC, Intel Xeon).", "r²SCAN single point with a search for lower states in our DFT code, 4 runs (292 to 293 atoms): 124 to 408 s each on 16 vCPUs (AMD EPYC, Intel Xeon).", "r²SCAN rough single points on the proposed forms in our DFT code, 18 runs (292 to 293 atoms): 105 to 339 s each on 16 vCPUs (AMD EPYC, AMD EPYC 9755, AMD EPYC 9R45, Intel Xeon, Intel Xeon 6975P-C).", "r²SCAN relaxation in our DFT code, 43 runs (292 to 293 atoms): 12 to 28 s each on one H100.", "relaxations with a learned potential, and not DFT, 15 runs (292 to 293 atoms): 6 to 20 s each on one shared H100.", "r²SCAN single point with a search for lower states in our DFT code, 7 runs (292 to 293 atoms): 13 to 31 s each on one H100.", "HSE06 relaxation in our DFT code (292 atoms): 520 s on 16 vCPUs (AMD EPYC).", "HSE06 single point with a search for lower states in our DFT code (292 atoms): 599 s on 32 vCPUs (AMD EPYC).", "HSE06 relaxation in our DFT code, 15 runs (292 to 293 atoms): 17 to 70 s each on one H100.", "HSE06 single point with a search for lower states in our DFT code, 9 runs (292 to 293 atoms): 39 to 47 s each on one H100.", "HISS single point with a search for lower states in our DFT code, 5 runs (292 to 293 atoms): 59 to 83 s each on one H100.", "HISS single point with a search for lower states in our DFT code (292 atoms): 620 s on 32 vCPUs (AMD EPYC).", "TASK single point with a search for lower states in our DFT code, 5 runs (292 to 293 atoms): 13 to 19 s each on one H100.", "TASK single point with a search for lower states in our DFT code (292 atoms): 135 s on 16 vCPUs (AMD EPYC).", "r²SCAN displacements of hydrogen in our DFT code (293 atoms): 716 s on 16 vCPUs (Intel Xeon 6975P-C)."]}